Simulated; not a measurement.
{"formula": "Zn4SeS3", "space_group": "P-43m", "property": "a dopant's or impurity's charge states, levels and formation energy", "of": {"defect": "C on S's site"}, "series": ["Guests on S's site in Zn4SeS3 (P-43m)", "C on S's site in different crystals"], "results": {"r²SCAN": {"method": {"name": "r²SCAN supercell at one k-point, searched from several starting structures in PBEsol, corrected for its size, and set against HSE06's band edges, with the energies of the states that are stable or nearly so from a larger supercell of 96 atoms", "program": "VASP 6.6.1 for the supercells and the alignment of the band edges, and our DFT code for the host's permittivities, gap in HSE06 and competing phases, with our own scripts for the search, the relaxations and the size correction", "known_error": "As it's run here, against 16 measured levels of s and p elements on a site (12 in Si or Ge), this method was 0.09 eV off on average, or 7% of the gap (34% at worst), where guessing mid-gap is 31% off. That passed our mark. It gave no value for 2 more. The tests of the method as it's run here weren't blind: the calculation, and our rules for which values count, were refined after results on those cases had been seen, though nothing was fitted to them. Formation energies were checked only for 8 interstitial 3d metals in Si, and were 0.43 eV (16%) from measured ones on average, and mostly too low.", "formation_energies": "They are VASP's, all raised by 0.04 eV, which is our DFT code's difference from it on single points at a charge of −1, each with its own elements. That is because VASP's PAW files here are lighter."}, "values": {"host_band_gap_in_HSE06_eV": 3.03, "stable_charges": [3, 2, 0, -1, -2], "transition_levels": [{"charges": "+3/+2", "above_valence_band_eV": 0.19, "below_conduction_band_eV": 2.84}, {"charges": "+2/0", "above_valence_band_eV": 0.26, "below_conduction_band_eV": 2.77}, {"charges": "0/-1", "above_valence_band_eV": 0.95, "below_conduction_band_eV": 2.08}, {"charges": "-1/-2", "above_valence_band_eV": 1.87, "below_conduction_band_eV": 1.16}], "formation_energy_with_fermi_level_at_valence_band_top_eV": {"+4": 3.56, "+3": 3.53, "+2": 3.72, "+1": 4.09, "0": 4.25, "-1": 5.2, "-2": 7.07}, "formation_energy_with_fermi_level_in_mid_gap_eV": 3.68, "growth_for_these_energies": {"favours_the_defect": "most", "chemical_potentials_from_elements_at_0_K_eV": {"C": 0.0, "S": -1.97}, "in_equilibrium_with": ["the phases into which the crystal would decompose, in its place", "elemental C", "elemental Zn", "solid ZnS from the Materials Project"]}, "unpaired_electrons": {"+3": 1, "+2": null, "0": 2, "-1": 1, "-2": 0}, "capture_of_a_carrier": {"charge_before": -2, "captures": "hole", "zero_phonon_line_eV": 1.87, "relaxation_energy_eV": 0.49, "mean_phonon_energy_meV": 24, "huang_rhys_factor": 20.6, "classical_barrier_to_nonradiative_capture_eV": 0.96, "emission_peak_if_radiative_eV": 1.37, "emission_width_at_300_K_eV": 0.39}}, "bader_charges": {"method": "Bader's partition of r²SCAN's density in our DFT code, on VASP's structures and spins, in units of e. They are usually much smaller than formal charges.", "by_the_cell's_charge": {"+3": {"guest": -0.6, "atom_that_it_replaces": -0.97, "nearest_neighbours": [{"element": "Zn", "count": 1, "mean_charge": 0.93, "in_the_perfect_crystal": 0.93}, {"element": "Se", "count": 1, "mean_charge": -0.3, "in_the_perfect_crystal": -0.84}, {"element": "S", "count": 1, "mean_charge": -0.45, "in_the_perfect_crystal": -0.97}]}, "+2": {"guest": -0.79, "atom_that_it_replaces": -0.97, "nearest_neighbours": [{"element": "S", "count": 1, "mean_charge": -0.28, "in_the_perfect_crystal": -0.97}]}, "0": {"guest": -1.03, "atom_that_it_replaces": -0.97, "nearest_neighbours": [{"element": "Zn", "count": 4, "mean_charge": 0.92, "in_the_perfect_crystal": 0.93}]}, "−1": {"guest": -1.22, "atom_that_it_replaces": -0.97, "nearest_neighbours": [{"element": "Zn", "count": 4, "mean_charge": 0.89, "in_the_perfect_crystal": 0.93}]}, "−2": {"guest": -1.39, "atom_that_it_replaces": -0.97, "nearest_neighbours": [{"element": "Zn", "count": 4, "mean_charge": 0.84, "in_the_perfect_crystal": 0.93}]}}}, "second_code": {"method": "Our DFT code repeated the stable states in r²SCAN as single points on VASP's structures and spins, with its own PAW files and its own energies of the elements. It then searched each for a lower electronic state, with the spin free and the atoms held. The structures, the band edges, any change in a larger supercell and any hydrogen-like estimate are taken from the first calculation, so those aren't checked.", "levels_above_valence_band": {"(+3/+2)": {"VASP_eV": 0.19, "dft_eV": 0.2, "difference_as_percent_of_the_gap": 0.5}, "(+2/0)": {"VASP_eV": 0.26, "dft_eV": 0.27, "difference_as_percent_of_the_gap": 0.2}, "(0/−1)": {"VASP_eV": 0.95, "dft_eV": 0.95, "difference_as_percent_of_the_gap": -0.2}, "(−1/−2)": {"VASP_eV": 1.87, "dft_eV": 1.82, "difference_as_percent_of_the_gap": -1.5}}, "formation_energy_from_the_elements_in_mid_gap": {"VASP_eV": 5.6, "dft_eV": 5.65, "difference_as_percent": 0.8}, "search_by_charge": {"+3": "It found no state more than 0.05 eV lower.", "+2": "It found no state more than 0.05 eV lower.", "0": "It found no state more than 0.05 eV lower.", "−1": "It found no state more than 0.05 eV lower.", "−2": "It found no state more than 0.05 eV lower."}}, "g0w0": {"method": "Our DFT code ran G₀W₀ from r²SCAN, without spin–orbit coupling, on the host's own cell, with a k-mesh of 3×3×3, and on the defect's closed shells, with the supercell's 48 sites and one k-point. A closed shell's quasiparticle gives the level with the atoms held, and our own code corrects that for the cell's size, taking its charge as a point. VASP's energy of the relaxation that follows is added where an electron leaves, and subtracted where one arrives. A level that takes several electrons at once is the mean of its steps. These levels weren't converged in the cell's size or checked against measurements, and a d or f level can depend strongly on the functional from which G₀W₀ starts.", "host's_gap_eV": 3.4, "levels": {"(−1/−2)": {"r²SCAN's_level_as_percent_of_HSE06's_gap": 62, "G₀W₀'s_level_above_its_valence_band_eV": 2.02, "as_percent_of_its_gap": 59, "steps": [{"from_charge": -2, "to_charge": -1, "G₀W₀'s_level_with_the_atoms_held_eV": 1.52, "r²SCAN's_relaxation_energy_eV": 0.49}]}}}}, "HSE06": {"method": {"name": "HSE06 supercell at one k-point, with the atoms relaxed from where r²SCAN left them after a search in PBEsol, and corrected for its size, with r²SCAN's changes of energy in a larger supercell of 96 atoms", "program": "Our DFT code, after the semilocal runs in VASP 6.6.1, with our own scripts for the search, the relaxations and the size correction", "known_error": "As it's run here, against 18 measured levels of s and p elements on a site (13 in Si or Ge), this method was 0.08 eV off on average, or 9% of the gap (36% at worst), and mostly too high, where guessing mid-gap is 32% off. That passed our mark. The tests of the method as it's run here weren't blind: the calculation, and our rules for which values count, were refined after results on those cases had been seen, though nothing was fitted to them."}, "values": {"host_band_gap_eV": 3.03, "stable_charges": [3, 2, 1, 0, -1, -2], "transition_levels": [{"charges": "+3/+2", "above_valence_band_eV": 0.33, "below_conduction_band_eV": 2.7}, {"charges": "+2/+1", "above_valence_band_eV": 0.38, "below_conduction_band_eV": 2.65}, {"charges": "+1/0", "above_valence_band_eV": 0.4, "below_conduction_band_eV": 2.63}, {"charges": "0/-1", "above_valence_band_eV": 0.95, "below_conduction_band_eV": 2.08}, {"charges": "-1/-2", "above_valence_band_eV": 1.83, "below_conduction_band_eV": 1.21}], "capture_of_a_carrier": {"charge_before": -2, "captures": "hole", "zero_phonon_line_eV": 1.83, "relaxation_energy_eV": 0.56, "mean_phonon_energy_meV": 26, "huang_rhys_factor": 21.8, "classical_barrier_to_nonradiative_capture_eV": 0.72, "emission_peak_if_radiative_eV": 1.27, "emission_width_at_300_K_eV": 0.42}}}, "DD-RSH-CAM": {"method": {"name": "DD-RSH-CAM supercell at one k-point, with the atoms relaxed from where r²SCAN left them after a search in PBEsol, and also from where the other hybrid did, and corrected for its size, with r²SCAN's changes of energy in a larger supercell of 96 atoms", "program": "Our DFT code, after the semilocal runs in VASP 6.6.1, with our own scripts for the search, the relaxations and the size correction", "known_error": "As it's run here, against 16 measured levels of s and p elements on a site (13 in Si or Ge), this method was 0.10 eV off on average, or 10% of the gap (42% at worst), and mostly too high, where guessing mid-gap is 31% off. That passed our mark. It gave no value for 2 more. The tests of the method as it's run here weren't blind: the calculation, and our rules for which values count, were refined after results on those cases had been seen, though nothing was fitted to them."}, "values": {"host_band_gap_eV": 3.71, "stable_charges": [4, 3, 2, 0, -1, -2], "further_charges_may_be_stable": true, "transition_levels": [{"charges": "+4/+3", "above_valence_band_eV": 0.24, "below_conduction_band_eV": 3.47}, {"charges": "+3/+2", "above_valence_band_eV": 0.64, "below_conduction_band_eV": 3.07}, {"charges": "+2/0", "above_valence_band_eV": 0.69, "below_conduction_band_eV": 3.01}, {"charges": "0/-1", "above_valence_band_eV": 1.49, "below_conduction_band_eV": 2.22}, {"charges": "-1/-2", "above_valence_band_eV": 2.39, "below_conduction_band_eV": 1.32}], "capture_of_a_carrier": {"charge_before": 0, "captures": "electron", "zero_phonon_line_eV": 2.22, "relaxation_energy_eV": 0.68, "mean_phonon_energy_meV": 23, "huang_rhys_factor": 29.0, "classical_barrier_to_nonradiative_capture_eV": 0.88, "emission_peak_if_radiative_eV": 1.54, "emission_width_at_300_K_eV": 0.46}}}}, "agreement": "The functionals r²SCAN, HSE06 and DD-RSH-CAM agree that this defect can turn positive (a donor level) or negative (an acceptor level), but not on its charges: in r²SCAN it is stable at a charge of +3, +2, 0, −1 and −2; in HSE06 at +3, +2, +1, 0, −1 and −2; in DD-RSH-CAM at +4, +3, +2, 0, −1 and −2. A level counts here however deep it is, and needn't dope the crystal. Further charges may be stable in DD-RSH-CAM. Of the levels that can be compared, (+3/+2) differs most: r²SCAN, HSE06 and DD-RSH-CAM put it 6%, 11% and 17% of the way up their gaps, and differ by 11% of the gap. These results aren't independent: the hybrids start from r²SCAN's structures and spins, or from each other's, and try no other charge, and r²SCAN takes HSE06's band edges. At a charge of +2 the two hybrids ended in different structures. Each tried the other's only where its notes say so, and no value of r²SCAN's comes from either. At a charge of +2 their spins differ, with a net moment of 2 μB in r²SCAN, 0 μB in HSE06 and 2 μB in DD-RSH-CAM.", "formation_energy_from_the_elements_in_mid_gap": {"about": "The guest comes from its element at 0 K, and any atom that it replaces returns to its own, so no compound limits their chemical potentials. The Fermi level is in the middle of HSE06's gap, and each method has its own lowest charge there. The elements have r²SCAN's structures and magnetic orders in each method, but for weak moments and moves worth under 0.05 eV, and any change that r²SCAN found in a larger supercell is added in each. Unless it's noted otherwise, the r²SCAN and rev-vdW-DF2 values are VASP's, shifted by our DFT code's difference from it on single points in r²SCAN. The HSE06 value comes from the same code and supercells as its levels, with no dispersion forces. The rev-vdW-DF2 value comes from single points in VASP on r²SCAN's structures and spins, at each charge within 0.5 eV of the lowest in r²SCAN. HSE06's and rev-vdW-DF2's formation energies haven't been checked against measurements.", "r²SCAN": {"program": "VASP, shifted towards our DFT code", "charge": -1, "energy_eV": 5.65}, "HSE06": {"program": "our DFT code", "charge": -1, "energy_eV": 5.89, "by_charge_with_fermi_level_at_valence_band_top_eV": {"+3": 5.35, "+2": 5.68, "+1": 6.06, "0": 6.46, "−1": 7.41, "−2": 9.24}}, "rev-vdW-DF2": {"program": "VASP, shifted towards our DFT code", "charge": -1, "energy_eV": 5.3}, "agreement": {"on_the_sign": "they agree", "spread_eV": 0.59, "spread_as_percent_of_the_mean_size": 11}}, "explaining_quantities": {"about": "These are for the first supercell, and the charges that came out stable, except those whose energy is only an estimate. Each functional relaxes from the last one's structure, and stops once it's predicted to gain under 8 meV more (16 in r²SCAN, after its first step), so distances may be a few hundredths of an Å off its own minimum, or still the last one's. One k-point can split bonds that should be equal, by as much as 6% for a soft centre in a narrow gap, and so a splitting of that size doesn't show a real distortion. A guest's move off its site may be false too. Orbitals are Kohn–Sham ones at the supercell's one k-point, which misses the band edges, and count from that functional's own valence-band top with no correction for the cell's charge, so they aren't transition levels. The nearest atoms needn't all be bonded.", "host_band_edges_on_r²SCAN's_structure_with_the_mean_potentials_aligned": {"r²SCAN": {"valence_band_top_eV": 0.0, "conduction_band_bottom_eV": 2.4}, "HSE06": {"valence_band_top_eV": -0.42, "conduction_band_bottom_eV": 2.62}}, "host_static_permittivity_in_r²SCAN_principal_values": [8.8, 8.8, 8.8], "r²SCAN": {"moments_and_shares": "within VASP's atomic spheres", "nearest_atoms_of_the_replaced_atom_Å": {"Zn": [2.34, 2.34, 2.34, 2.34]}, "by_charge": {"+3": {"nearest_atoms_Å": {"S": [1.77], "Zn": [1.94, 2.93], "Se": [1.95]}, "guest_off_its_site_Å": 2.34, "largest_move_of_a_host_atom_Å": 1.1, "the_cell's_moment_μB": 1, "moment_on_the_guest_μB": 0.41, "highest_filled_orbital": {"eV": 0.45, "percent_on_the_guest": 38}, "lowest_empty_orbital": {"eV": 2.22, "percent_on_the_guest": 43}}, "+2": {"is_settled": false, "nearest_atoms_Å": {"S": [1.72], "Zn": [2.13, 2.15, 2.18]}, "guest_off_its_site_Å": 1.2, "largest_move_of_a_host_atom_Å": 1.1, "the_cell's_moment_μB": 2, "moment_on_the_guest_μB": 0.51, "highest_filled_orbital": {"eV": -0.17, "percent_on_the_guest": 22}, "lowest_empty_orbital": {"eV": 0.65, "percent_on_the_guest": 28}}, "0": {"nearest_atoms_Å": {"Zn": [2.06, 2.07, 2.07, 2.08]}, "guest_off_its_site_Å": 0.01, "largest_move_of_a_host_atom_Å": 0.32, "the_cell's_moment_μB": 2, "moment_on_the_guest_μB": 0.63, "highest_filled_orbital": {"eV": -0.38, "percent_on_the_guest": 8}, "lowest_empty_orbital": {"eV": 0.63, "percent_on_the_guest": 31}}, "-1": {"nearest_atoms_Å": {"Zn": [2.0, 2.0, 2.01, 2.01]}, "guest_off_its_site_Å": 0.02, "largest_move_of_a_host_atom_Å": 0.4, "the_cell's_moment_μB": 1, "moment_on_the_guest_μB": 0.32, "highest_filled_orbital": {"eV": 0.12, "percent_on_the_guest": 23}, "lowest_empty_orbital": {"eV": 1.26, "percent_on_the_guest": 31}}, "-2": {"no_atom_moved_in_this_functional": true, "nearest_atoms_Å": {"Zn": [1.94, 1.94, 1.94, 1.94]}, "guest_off_its_site_Å": 0.0, "largest_move_of_a_host_atom_Å": 0.41, "the_cell's_moment_μB": 0, "highest_filled_orbital": {"eV": 0.7, "percent_on_the_guest": 27}, "lowest_empty_orbital": {"eV": 3.83, "percent_on_the_guest": 2}}}}, "HSE06": {"moments_and_shares": "Hirshfeld's and Voronoi's, in our DFT code", "nearest_atoms_of_the_replaced_atom_Å": {"Zn": [2.34, 2.34, 2.35, 2.35]}, "by_charge": {"+3": {"nearest_atoms_Å": {"S": [1.77], "Se": [1.94], "Zn": [1.95, 2.94]}, "guest_off_its_site_Å": 2.33, "largest_move_of_a_host_atom_Å": 1.12, "the_cell's_moment_μB": 1, "moment_on_the_guest_μB": 0.58, "highest_filled_orbital": {"eV": 0.5, "percent_on_the_guest": 40}, "lowest_empty_orbital": {"eV": 2.79, "percent_on_the_guest": 45}}, "+2": {"nearest_atoms_Å": {"S": [1.71], "Zn": [2.03, 2.05, 2.8]}, "guest_off_its_site_Å": 1.22, "largest_move_of_a_host_atom_Å": 1.26, "the_cell's_moment_μB": 0, "highest_filled_orbital": {"eV": -0.06, "percent_on_the_guest": 26}, "lowest_empty_orbital": {"eV": 1.55, "percent_on_the_guest": 48}}, "+1": {"nearest_atoms_Å": {"S": [1.79], "Zn": [2.03, 2.04, 2.12]}, "guest_off_its_site_Å": 1.19, "largest_move_of_a_host_atom_Å": 1.08, "the_cell's_moment_μB": 1, "moment_on_the_guest_μB": 0.4, "highest_filled_orbital": {"eV": 0.26, "percent_on_the_guest": 30}, "lowest_empty_orbital": {"eV": 1.94, "percent_on_the_guest": 33}}, "0": {"nearest_atoms_Å": {"Zn": [2.11, 2.11, 2.12, 2.12]}, "guest_off_its_site_Å": 0.01, "largest_move_of_a_host_atom_Å": 0.3, "the_cell's_moment_μB": 2, "moment_on_the_guest_μB": 1.07, "highest_filled_orbital": {"eV": -0.36, "percent_on_the_guest": 13}, "lowest_empty_orbital": {"eV": 1.44, "percent_on_the_guest": 44}}, "-1": {"nearest_atoms_Å": {"Zn": [2.01, 2.01, 2.01, 2.02]}, "guest_off_its_site_Å": 0.01, "largest_move_of_a_host_atom_Å": 0.4, "the_cell's_moment_μB": 1, "moment_on_the_guest_μB": 0.52, "highest_filled_orbital": {"eV": 0.16, "percent_on_the_guest": 32}, "lowest_empty_orbital": {"eV": 1.97, "percent_on_the_guest": 44}}, "-2": {"nearest_atoms_Å": {"Zn": [1.94, 1.94, 1.94, 1.94]}, "guest_off_its_site_Å": 0.0, "largest_move_of_a_host_atom_Å": 0.4, "the_cell's_moment_μB": 0, "highest_filled_orbital": {"eV": 0.7, "percent_on_the_guest": 36}, "lowest_empty_orbital": {"eV": 4.51, "percent_on_the_guest": 1}}}}, "DD-RSH-CAM": {"moments_and_shares": "Hirshfeld's and Voronoi's, in our DFT code", "nearest_atoms_of_the_replaced_atom_Å": {"Zn": [2.35, 2.35, 2.35, 2.35]}, "by_charge": {"+4": {"nearest_atoms_Å": {"S": [1.68], "Se": [1.86], "Zn": [2.01, 2.92]}, "guest_off_its_site_Å": 2.48, "largest_move_of_a_host_atom_Å": 1.24, "the_cell's_moment_μB": 0, "highest_filled_orbital": {"eV": -0.54, "percent_on_the_guest": 1}, "lowest_empty_orbital": {"eV": 2.29, "percent_on_the_guest": 43}}, "+3": {"nearest_atoms_Å": {"S": [1.76], "Se": [1.92], "Zn": [1.97, 2.95]}, "guest_off_its_site_Å": 2.31, "largest_move_of_a_host_atom_Å": 1.12, "the_cell's_moment_μB": 1, "moment_on_the_guest_μB": 0.59, "highest_filled_orbital": {"eV": 0.49, "percent_on_the_guest": 38}, "lowest_empty_orbital": {"eV": 3.46, "percent_on_the_guest": 44}}, "+2": {"nearest_atoms_Å": {"S": [1.69], "Zn": [2.19, 2.2, 2.23]}, "guest_off_its_site_Å": 1.24, "largest_move_of_a_host_atom_Å": 1.07, "the_cell's_moment_μB": 2, "moment_on_the_guest_μB": 0.87, "highest_filled_orbital": {"eV": -0.09, "percent_on_the_guest": 27}, "lowest_empty_orbital": {"eV": 2.21, "percent_on_the_guest": 36}}, "0": {"nearest_atoms_Å": {"Zn": [2.13, 2.14, 2.14, 2.15]}, "guest_off_its_site_Å": 0.01, "largest_move_of_a_host_atom_Å": 0.29, "the_cell's_moment_μB": 2, "moment_on_the_guest_μB": 1.17, "highest_filled_orbital": {"eV": -0.28, "percent_on_the_guest": 19}, "lowest_empty_orbital": {"eV": 2.32, "percent_on_the_guest": 46}}, "-1": {"nearest_atoms_Å": {"Zn": [2.02, 2.02, 2.03, 2.03]}, "guest_off_its_site_Å": 0.01, "largest_move_of_a_host_atom_Å": 0.4, "the_cell's_moment_μB": 1, "moment_on_the_guest_μB": 0.57, "highest_filled_orbital": {"eV": 0.33, "percent_on_the_guest": 36}, "lowest_empty_orbital": {"eV": 2.85, "percent_on_the_guest": 45}}, "-2": {"nearest_atoms_Å": {"Zn": [1.95, 1.95, 1.95, 1.95]}, "guest_off_its_site_Å": 0.0, "largest_move_of_a_host_atom_Å": 0.4, "the_cell's_moment_μB": 0, "highest_filled_orbital": {"eV": 0.9, "percent_on_the_guest": 40}, "lowest_empty_orbital": {"eV": 5.17, "percent_on_the_guest": 1}}}}}, "structure": {"host": {"relaxed_in": "r²SCAN", "relaxed_by": "our DFT code", "cell": {"a": 5.459}, "sites": [["Zn", "4e", 0.2564, 0.2564, 0.2564], ["Se", "1a", 0, 0, 0], ["S", "3c", 0, 0.5, 0.5]], "starting_structure": "an ordered model of a disordered alloy, made by putting other elements into a structure from the Materials Project or the Crystallography Open Database and relaxing it with the learned potential PET-OMat"}, "defect_in_r²SCAN": {"supercell_vectors_Å": [[-5.459, -5.459, 5.459], [-5.459, 5.459, 5.459], [-5.459, 0.0, -10.918]], "the_16_nearest_atoms_from_the_guest_by_charge_Å": {"+3": [["S", 1.37, -0.02, 1.12], ["Zn", -0.17, 1.85, -0.58], ["Se", -1.08, -1.58, 0.39], ["Zn", -0.06, -1.15, 2.7], ["Zn", 2.79, -1.13, -0.47], ["S", 1.46, -2.45, -1.84], ["Zn", -3.35, -1.17, -0.25], ["Se", -1.51, 3.11, 0.92], ["Zn", 0.31, -1.29, -3.38], ["Zn", 0.01, -3.69, -0.54], ["S", 1.21, 3.17, -1.81], ["Zn", 2.29, 1.44, -2.78], ["Zn", 2.49, 1.77, 2.42], ["Zn", -2.76, 1.56, 2.27], ["S", -1.5, 0.28, 3.71], ["S", 3.99, 0.38, -1.75]], "+2, not settled": [["S", 1.21, -1.21, 0.01], ["Zn", 0.42, -0.27, -2.07], ["Zn", 0.55, 1.87, 0.91], ["Zn", -1.93, -0.58, 0.82], ["Se", -0.88, -1.95, 2.53], ["S", 1.91, 0.88, 2.56], ["Zn", 3.28, -0.32, 1.15], ["Zn", 0.36, -3.44, 1.14], ["Se", -0.81, -1.95, -3.18], ["S", 1.98, 0.86, -3.23], ["S", 1.8, 3.43, -0.35], ["S", -3.43, -1.84, -0.46], ["Zn", 0.62, -0.57, 3.85], ["Zn", 3.17, 2.09, -1.63], ["Zn", -2.57, 2.47, -2.14], ["S", -3.5, 0.69, 2.19]], "0": [["Zn", 1.36, -1.09, -1.11], ["Zn", -1.36, -1.08, 1.12], ["Zn", -1.36, 1.12, -1.09], ["Zn", 1.36, 1.12, 1.1], ["Se", 0.01, -2.61, -2.6], ["Se", -0.01, -2.61, 2.61], ["Se", -0.05, 2.63, -2.61], ["Se", 0.05, 2.63, 2.62], ["S", -2.73, 0.0, -2.69], ["S", -2.74, -2.68, 0.03], ["S", 2.74, 0.0, 2.69], ["S", 2.75, -2.69, -0.02], ["S", -2.74, 2.71, 0.03], ["S", 2.74, 2.71, -0.02], ["S", 2.74, 0.02, -2.71], ["S", -2.74, 0.02, 2.72]], "-1": [["Zn", 1.24, -0.99, -1.21], ["Zn", 1.24, 0.99, 1.22], ["Zn", -1.27, 0.99, -1.2], ["Zn", -1.27, -0.98, 1.21], ["Se", -0.04, 2.64, -2.66], ["S", 2.67, 2.65, 0.03], ["S", 2.67, -2.65, -0.03], ["Se", 0.02, 2.65, 2.68], ["Se", -0.05, -2.66, 2.67], ["Se", 0.03, -2.67, -2.67], ["S", -2.69, 2.65, -0.02], ["S", -2.69, -2.66, 0.04], ["S", 2.74, -0.02, 2.76], ["S", -2.76, -0.02, -2.74], ["S", 2.75, 0.0, -2.76], ["S", -2.76, 0.01, 2.76]], "-2": [["Zn", -1.14, 1.12, -1.11], ["Zn", 1.15, -1.1, -1.11], ["Zn", -1.16, -1.11, 1.1], ["Zn", 1.13, 1.12, 1.11], ["S", 2.69, -0.02, -2.7], ["S", -2.69, -0.02, 2.7], ["S", 2.69, 2.71, 0.02], ["S", 2.69, 0.03, 2.71], ["S", -2.69, 2.71, -0.02], ["S", -2.69, 0.03, -2.71], ["S", 2.7, -2.71, -0.02], ["S", -2.7, -2.72, 0.02], ["Se", -0.04, -2.71, 2.71], ["Se", 0.04, -2.71, -2.72], ["Se", -0.02, 2.72, -2.7], ["Se", 0.02, 2.72, 2.71]]}}}, "notes": {"on all the methods": ["Charges from +4 to −2 were calculated, in a supercell of 48 atoms whose images lie 9.5 Å apart. There, at one mean-value k-point, away from Γ, VASP relaxed 101 defect structures with PBEsol, and then, with r²SCAN, the best at each charge that the defect held. A relaxation stops, often at its first step in the second functional, once it is predicted to gain under 4 meV more in the first or 8 meV in the second (16 after its first step), and that gain is counted. One that runs out of steps may have up to 50 meV left. The size correction (after Kumagai and Oba) uses a static permittivity of 8.8. Of the structures in PBEsol, 60 began from random distortions, at charges of +4, +3, +2, +1, 0, −1 and −2, and 16 of these came to no usable end. Where PBEsol left other forms near the best there, the lowest few were relaxed in r²SCAN too. Last, eleven in PBEsol began from the best structure of a nearby charge. That stage, with its finds carried to nearby charges, lowered the first supercell's own state by 0.86 eV at +4 and 0.35 eV at +3. Since the first supercell's size can decide between close structures, one more of them, at a charge of +2, was relaxed in r²SCAN in a larger one too. No clearly lower state came of that.", "Only the nearest neighbours are listed, so longer bonds may be left out.", "Every value leaves out spin–orbit coupling, which in r²SCAN narrows the host's gap by 0.05 eV (2%).", "The host was relaxed with its symmetry kept. On a coarser k-mesh that both codes took, VASP's gap with the supercell's PAW files differs from our DFT code's in HSE06 by −0.020 eV (−0.7%), and in DD-RSH-CAM by −0.018 eV (−0.5%).", "DD-RSH-CAM's share of exact exchange comes from the electronic permittivity in r²SCAN, and wasn't made self-consistent. Fitted to the screening in the random-phase approximation on r²SCAN's bands, its inverse range is 1.28 Å⁻¹.", "The search can still miss a lower structure. In 91 settled defects of a random sample, twelve further random starting structures at each charge that they held lowered the least energy at some Fermi level by over 0.1 eV in 11, in r²SCAN's first supercell. The median of those falls was 0.4 eV (17% of the gap), and the largest 1.9 eV. Counting unstable charges too, 27 of 424 states fell by over 0.1 eV. This record's values include no such further random structures.", "At a charge of +3, the stage with random starts replaced the search's earlier state, for a gain of under 0.5 eV. That earlier state didn't go on to any larger supercell or hybrid, where it could be the lower. ", "To scale any error here, 0.1 eV is 3.3% of this crystal's gap in HSE06. The tests and other runs of ours that the methods' notes cite mostly used earlier builds of the programs."], "on r²SCAN": ["Aligned by the mean electrostatic potential, HSE06's valence-band top lies 0.42 eV below r²SCAN's, and its conduction-band bottom 0.21 eV above r²SCAN's, whose gap is 2.40 eV with the supercell's settings. Unless it is said below, a deep level stays put while those edges move, so its depth changes by that edge's shift.", "With r²SCAN, VASP also relaxed the states that are stable or nearly so in a larger supercell, of 96 atoms whose images lie 13.4 Å apart, and corrected them likewise. That changed their energies by +0.25 eV at +4, +0.12 eV at +3, −0.05 eV at +2, 0.00 eV at +1, −0.04 eV at 0, +0.01 eV at −1, 0.00 eV at −1 with the hole trapped and +0.01 eV at −2. The results include those changes, while the structures and the relaxation that follows a capture are the first cell's. Any other charge takes the change of the nearest one that was repeated without a trapped carrier. Counting from the valence-band top, the first cell alone gave (+4/+3) at 0.11 eV; (+3/0) at 0.29 eV; (0/−1) at 0.90 eV; (−1/−2) at 1.87 eV. A still larger cell might move (+3/+2) by up to as much again, either way.", "The level (+2/0) takes more than one electron at once (negative U), and there the charge +1 lies 0.10 eV higher.", "At a charge of −2, it has 4 Zn at 1.94 Å, where S had 4 Zn at 2.34 Å. At a charge of −1, with one unpaired electron and 49% of the atoms' spin on one C, it has 4 Zn at 2.00 Å, where S had 4 Zn at 2.34 Å. At a charge of 0, with two unpaired electrons and 48% of the atoms' spin on one C, it has 4 Zn at 2.07 Å, where S had 4 Zn at 2.34 Å. At a charge of +2, with two unpaired electrons and 60% of the atoms' spin on one C and one S, it has 1 S at 1.72 Å and 3 Zn at 2.13 to 2.18 Å, where S had 4 Zn at 2.34 Å (of which 1 Zn is now 4.16 Å away), and lies 1.2 Å off the site, and one S atom has moved 1.1 Å towards the defect's site. At a charge of +3, with one unpaired electron and 74% of the atoms' spin on one C, it has 1 S at 1.77 Å, 1 Zn at 1.94 Å and 1 Se at 1.95 Å, where S had 4 Zn at 2.34 Å (of which 3 Zn are now 3.56 to 5.19 Å away), and lies 2.3 Å off the site, and one Se atom has moved 1.1 Å towards the defect's site.", "These energies put the crystal 8 meV per atom above its competing phases of other formulas, which is within the functional's error, so it is taken as level with them, which narrows the chemical potentials' range or fixes them.", "At a charge of −2 the defect can capture a hole from the valence-band top, which frees 1.87 eV. The atoms then move, by 4.0 amu^½ Å in mass-weighted distance, and give 0.49 eV to phonons, so the emission peaks at 1.37 eV. Of that relaxation, 0.12 eV is the correction for the cell's size, mostly for the ions' polarisation beyond it. The motion and its forces are only those within the cell. By the forces that set off that motion, the phonons' mean energy is 24 meV, and so the Huang–Rhys factor is 21. That makes the band 0.26 eV wide at half its height in the cold, and 0.39 eV at 300 K. The two states' parabolas cross 0.96 eV up, which is the classical barrier to capture without light. Any error in HSE06's gap passes into these energies. Stiff modes rule the phonons' mean energy, so the Huang–Rhys factor is a lower bound. In our tests of an earlier version of this method in GaN, emission peaks were 0.15 to 0.9 eV too low, or 4 to 26% of its gap.", "The spin isn't settled, since in the first supercell, with no unpaired electrons the charge of +2 lies only about 0.01 eV higher than with two. That near the valence-band top, and at so high a charge, (+3/+2) and (+2/0) may not lie in the gap at all, given the error of the correction for the cell's size.", "At a charge of +4, where it isn't stable, the last carriers may be the band's own, which only so small a cell holds near the defect. The size correction reaches 2.1 eV in the first supercell, so the energy at a charge of +4 is less sure. The level (+3/+2) lies inside r²SCAN's own valence band, and would leave the gap if it moved with that edge to HSE06's. The level (+2/0) lies inside r²SCAN's own valence band, and would leave the gap if it moved with that edge to HSE06's. HSE06 often makes so wide a gap too narrow, by a few tenths of an eV or, in the widest, by over 2 eV, so levels may lie further from one edge or both than is given, and one just inside the true gap may be missed. The edges' error also passes into the formation energies of charged states, and of those with a shallow or localised carrier.", "The chemical potentials rest on energies at 0 K in r²SCAN, by our DFT code, of the elements, the host and any competing phases, each relaxed within its symmetry and searched for lower magnetic states in small cells. Those phases were picked from lists of known and predicted crystals by earlier calculations and learned potentials' estimates, so one may have been missed. Unmeasured cells that seem to be only the host with a little of the guest weren't counted.", "At a charge of +3 it has moved so far that it is really an interstitial beside a vacancy."], "on HSE06": ["Our DFT code then relaxed the perfect cell and nine of the defect's structures in HSE06, on the same lattice. The perfect cell's atoms moved by up to 0.01 Å, which gained 0.00 eV, and the defect's structures were given the same moves beforehand. The valence-band top and the gap of 3.03 eV are HSE06's by our DFT code for the crystal's own cell, whose atoms were relaxed likewise, but on a k-mesh and with its symmetry kept. That hardly changed the gap.", "At each structure's end our DFT code searched for a lower electronic state, with the net spin free. The atoms were held in that search, so it can miss a state that is lower only once they have moved. For the states that count it found none more than 0.03 eV lower.", "With r²SCAN, VASP also relaxed the states that are stable or nearly so in a larger supercell, of 96 atoms whose images lie 13.4 Å apart, and corrected them likewise. That changed their energies by +0.25 eV at +4, +0.12 eV at +3, −0.05 eV at +2, 0.00 eV at +1, −0.04 eV at 0, +0.01 eV at −1 and +0.01 eV at −2. HSE06 wasn't run in that cell, and its energies at those charges are given the same changes. A still larger cell might move a level by up to as much again, either way. Any other charge takes the change of the nearest one that was repeated without a trapped carrier. Where its own hole is spread and not trapped, that state takes the change of the one without it.", "As the Fermi level rises through the gap, the defect's charge goes from +3 to +2, then +1, then 0, then −1, then −2. (+3/+2) lies 0.33 eV above the valence-band top and 2.70 eV below the conduction-band bottom. (+2/+1) lies 0.38 eV above the valence-band top and 2.65 eV below the conduction-band bottom. (+1/0) lies 0.40 eV above the valence-band top and 2.63 eV below the conduction-band bottom. (0/−1) lies 0.95 eV above the valence-band top and 2.08 eV below the conduction-band bottom. (−1/−2) lies 1.83 eV above the valence-band top and 1.21 eV below the conduction-band bottom.", "Counting from the valence-band top, the study from r²SCAN's energies, in the same gap, has (+3/+2) at 0.19 eV; (+2/0) at 0.26 eV; (0/−1) at 0.95 eV; (−1/−2) at 1.87 eV.", "At a charge of −2, it has 4 Zn at 1.94 Å, where S had 4 Zn at 2.35 Å. At a charge of −1, with one unpaired electron and 51% of the atoms' spin on one C, it has 4 Zn at 2.01 Å, where S had 4 Zn at 2.35 Å. At a charge of 0, with two unpaired electrons and 54% of the atoms' spin on one C, it has 4 Zn at 2.11 Å, where S had 4 Zn at 2.35 Å. At a charge of +1, with one unpaired electron and 60% of the atoms' spin on one C and one S, it has 1 S at 1.79 Å and 3 Zn at 2.03 to 2.12 Å, where S had 4 Zn at 2.35 Å (of which 1 Zn is now 4.11 Å away), and lies 1.2 Å off the site, and one S atom has moved 1.1 Å towards the defect's site. At a charge of +2, it has 1 S at 1.71 Å and 2 Zn at 2.04 Å, where S had 4 Zn at 2.35 Å (of which 2 Zn are now 2.80 to 4.17 Å away), and lies 1.2 Å off the site, and one S atom has moved 1.3 Å towards the defect's site.", "At a charge of +4 it can rearrange, but the best such structure that was found misses being stable by 0.03 eV where it comes nearest: it has 1 S at 1.69 Å, 1 Se at 1.87 Å and 1 Zn at 1.98 Å, where S had 4 Zn at 2.35 Å (of which 3 Zn are now 3.66 to 5.27 Å away), and lies 2.5 Å off the site, and one Se atom has moved 1.2 Å towards the defect's site.", "The defect's own relaxation in HSE06 gained 0.03 eV at +4, 0.02 eV at +3, 0.02 eV at +2, 0.02 eV at +1, 0.04 eV at 0, 0.01 eV at −1 and 0.00 eV at −2.", "At a charge of −2 the defect can capture a hole from the valence-band top, which frees 1.83 eV. The atoms then move, by 4.1 amu^½ Å in mass-weighted distance, and give 0.56 eV to phonons, so the emission peaks at 1.27 eV. Of that relaxation, 0.12 eV is the correction for the cell's size, mostly for the ions' polarisation beyond it. The motion and its forces are only those within the cell. By the forces that set off that motion, the phonons' mean energy is 26 meV, and so the Huang–Rhys factor is 22. That makes the band 0.28 eV wide at half its height in the cold, and 0.42 eV at 300 K. The two states' parabolas cross 0.72 eV up, which is the classical barrier to capture without light. Any error in HSE06's gap passes into these energies. Stiff modes rule the phonons' mean energy, so the Huang–Rhys factor is a lower bound. This hybrid's light, as it's calculated here, wasn't checked against measurement.", "The charges +2 and +1 are stable by 0.02 eV at most, which is within this method's error, so they may not all be stable. HSE06 often makes so wide a gap too narrow, by a few tenths of an eV or, in the widest, by over 2 eV, so levels may lie further from one edge or both than is given, and one just inside the true gap may be missed."], "on DD-RSH-CAM": ["Our DFT code then relaxed the perfect cell and ten of the defect's structures in DD-RSH-CAM, on the same lattice. The perfect cell's atoms moved by up to 0.01 Å, which gained 0.00 eV, and the defect's structures were given the same moves beforehand. The valence-band top and the gap of 3.71 eV are DD-RSH-CAM's by our DFT code for the crystal's own cell, whose atoms were relaxed likewise, but on a k-mesh and with its symmetry kept. That widened the gap by 0.01 eV. DD-RSH-CAM's share of exact exchange falls from 100% at short range to 18% at long range, which is the inverse of the crystal's electronic permittivity, and is half way between at 0.4 Å.", "At each structure's end our DFT code searched for a lower electronic state, with the net spin free. The atoms were held in that search, so it can miss a state that is lower only once they have moved. For the states that count it found none more than 0.03 eV lower.", "At a charge of +2 the defect was also relaxed from the structure and spin that it has in HSE06, which gave no clearly lower state that it holds tightly.", "With r²SCAN, VASP also relaxed the states that are stable or nearly so in a larger supercell, of 96 atoms whose images lie 13.4 Å apart, and corrected them likewise. That changed their energies by +0.25 eV at +4, +0.12 eV at +3, −0.05 eV at +2, 0.00 eV at +1, −0.04 eV at 0, +0.01 eV at −1 and +0.01 eV at −2. DD-RSH-CAM wasn't run in that cell, and its energies at those charges are given the same changes. A still larger cell might move a level by up to as much again, either way. Any other charge takes the change of the nearest one that was repeated without a trapped carrier. Where its own hole is spread and not trapped, that state takes the change of the one without it.", "As the Fermi level rises through the gap, the defect's charge goes from +4 to +3, then +2, then 0, then −1, then −2. (+4/+3) lies 0.24 eV above the valence-band top and 3.47 eV below the conduction-band bottom. (+3/+2) lies 0.64 eV above the valence-band top and 3.07 eV below the conduction-band bottom. (+2/0) lies 0.69 eV above the valence-band top and 3.01 eV below the conduction-band bottom. It takes more than one electron at once (negative U), and there the charge +1 lies 0.13 eV higher. (0/−1) lies 1.49 eV above the valence-band top and 2.22 eV below the conduction-band bottom. (−1/−2) lies 2.39 eV above the valence-band top and 1.32 eV below the conduction-band bottom.", "Counting from the valence-band top, the study from r²SCAN's energies, in HSE06's gap of 3.0 eV, has (+3/+2) at 0.19 eV; (+2/0) at 0.26 eV; (0/−1) at 0.95 eV; (−1/−2) at 1.87 eV. That puts (+3/+2) 2.84 eV, (+2/0) 2.77 eV, (0/−1) 2.08 eV and (−1/−2) 1.17 eV below HSE06's conduction-band bottom.", "At a charge of −2, it has 4 Zn at 1.95 Å, where S had 4 Zn at 2.35 Å. At a charge of −1, with one unpaired electron and 55% of the atoms' spin on one C, it has 4 Zn at 2.02 Å, where S had 4 Zn at 2.35 Å. At a charge of 0, with two unpaired electrons and 59% of the atoms' spin on one C, it has 4 Zn at 2.14 Å, where S had 4 Zn at 2.35 Å. At a charge of +2, with two unpaired electrons and 65% of the atoms' spin on one C and one S, it has 1 S at 1.69 Å and 3 Zn at 2.19 to 2.23 Å, where S had 4 Zn at 2.35 Å (of which 1 Zn is now 4.15 Å away), and lies 1.2 Å off the site, and one S atom has moved 1.1 Å towards the defect's site. At a charge of +3, with one unpaired electron and 59% of the atoms' spin on one C, it has 1 S at 1.76 Å, 1 Se at 1.92 Å and 1 Zn at 1.97 Å, where S had 4 Zn at 2.35 Å (of which 3 Zn are now 3.55 to 5.14 Å away), and lies 2.3 Å off the site, and one Se atom has moved 1.1 Å towards the defect's site.", "The defect's own relaxation in DD-RSH-CAM gained 0.06 eV at +4, 0.05 eV at +3, 0.06 eV at +2, 0.03 eV at +1, 0.09 eV at 0, 0.02 eV at −1 and 0.01 eV at −2.", "At a charge of 0 the defect can capture an electron from the conduction-band bottom, which frees 2.22 eV. The atoms then move, by 4.9 amu^½ Å in mass-weighted distance, and give 0.68 eV to phonons, so the emission peaks at 1.54 eV. Of that relaxation, 0.13 eV is the correction for the cell's size, mostly for the ions' polarisation beyond it. The motion and its forces are only those within the cell. By the forces that set off that motion, the phonons' mean energy is 23 meV, and so the Huang–Rhys factor is 29. That makes the band 0.30 eV wide at half its height in the cold, and 0.46 eV at 300 K. The two states' parabolas cross 0.88 eV up, which is the classical barrier to capture without light. Any error in DD-RSH-CAM's gap passes into these energies. Stiff modes rule the phonons' mean energy, so the Huang–Rhys factor is a lower bound. This hybrid's light, as it's calculated here, wasn't checked against measurement.", "That near the valence-band top, and at so high a charge, (+4/+3) may not lie in the gap at all, given the error of the correction for the cell's size.", "The search can miss holes that are trapped on separate anions, and the hybrid was given a further start for them only where its notes say so, on one choice of atoms. So a state with several holes may lie lower than any here, by some tenths of an eV or more, which would move or add levels on the valence band's side.", "No charge more positive than +4 was calculated, though it may reach one, so a level may be missing, and the formation energy too high.", "At a charge of +3 it has moved so far that it is really an interstitial beside a vacancy."]}, "run_times": ["HSE06 single point, with a search for lower states, in our DFT code, 2 runs (48 atoms): 348 to 481 s each on 8 vCPUs (AMD EPYC, Intel Xeon).", "HSE06 relaxation, with a search for lower states, in our DFT code, 10 runs (48 atoms): 97 to 489 s each on 8 vCPUs (AMD EPYC, Intel Xeon).", "HSE06 band edges of the host in our DFT code, 2 runs (8 atoms): 11 s each on 16 vCPUs (AMD EPYC).", "HSE06 relaxation of the host's own cell in our DFT code (8 atoms): 12 s on 8 vCPUs (AMD EPYC).", "DD-RSH-CAM single point, with a search for lower states, in our DFT code, 2 runs (48 atoms): 192 to 688 s each on 8 vCPUs (AMD EPYC, Intel Xeon).", "DD-RSH-CAM relaxation, with a search for lower states, in our DFT code, 11 runs (48 atoms): 142 to 1,043 s each on 8 vCPUs (AMD EPYC, Intel Xeon).", "DD-RSH-CAM band edges of the host in our DFT code, 2 runs (8 atoms): 13 to 14 s each on 16 vCPUs (AMD EPYC).", "DD-RSH-CAM relaxation of the host's own cell in our DFT code (8 atoms): 11 s on 8 vCPUs (AMD EPYC).", "HSE06 single point of a reference in our DFT code, 2 runs (4 to 32 atoms): 16 to 67 s each on 8 vCPUs (AMD EPYC).", "r²SCAN single point, with a search for lower states, in our DFT code, 6 runs (48 atoms): 31 to 170 s each on 8 vCPUs (AMD EPYC, Intel Xeon).", "r²SCAN single point of a reference in our DFT code, 2 runs (4 to 32 atoms): 5 to 7 s each on 8 vCPUs (AMD EPYC).", "G₀W₀ of the host in our DFT code (8 atoms): 8 s on 16 vCPUs (AMD EPYC).", "G₀W₀ of a doped supercell in our DFT code (48 atoms): 55 s on 16 vCPUs (AMD EPYC)."]}